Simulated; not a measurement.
{"formula": "Ba3Al2Sn3", "space_group": "Cmcm", "property": "plasma frequency and Fermi velocity", "method": {"name": "r²SCAN", "program": "The DFT code and BoltzTraP2 26.3.1", "known_error": "In our tests on 28 metals, its plasma frequencies missed the measured ones by 13% in the median and were mostly too high, most of all in the magnets Fe and FeSn, at 1.7 and 2.6 times the measured."}, "notes": ["BoltzTraP2 interpolated the bands from 1340 irreducible k-points. The sums over the Fermi surface are at 300 K, without spin–orbit coupling. The plasma frequency is Drude's, unscreened. All electrons are taken to have one mean free path λ, which isn't calculated. Correlations that make electrons heavier are left out."], "structure": {"cell": {"a": 4.905, "b": 13.201, "c": 16.386}, "sites": [["Ba", "4c", 0, 0.1495, 0.25], ["Ba", "8f", 0, 0.431, 0.1037], ["Al", "8f", 0, 0.264, 0.6], ["Sn", "4c", 0, 0.8486, 0.25], ["Sn", "8f", 0, 0.1505, 0.0452]], "relaxed_in": "r²SCAN", "starting_structure": "a calculated one from the Alexandria database"}, "values": {"plasma_frequency_eV": 1.64, "rms_fermi_velocity_1e5_m_per_s": 3.66, "resistivity_times_mean_free_path_1e-16_ohm_m2": 70.0, "lowest_plasma_frequency_eV": 1.08, "highest_plasma_frequency_eV": 2.21, "resistivity_times_mean_free_path_along_best_axis_1e-16_ohm_m2": 39.3, "resistivity_times_mean_free_path_along_worst_axis_1e-16_ohm_m2": 144}, "ground_state": {"method": "r²SCAN", "program": "dft", "energy_above_hull_meV_per_atom": 35, "magnetic_order": "none"}, "notes_on_the_results": {"notes": ["The plasma frequency is 2.21 eV along a, 1.42 along c and 1.08 along b, with a root mean square of 1.64. On their own k-mesh, these sums have 0.25 states per eV and atom at the Fermi level.", "The resistivity times λ is 39.3 × 10⁻¹⁶ Ω m² along a, 95.8 along c and 144 along b, with a harmonic mean of 70.0."]}, "run_times": {"this_property": ["r²SCAN single point with band energies, 9 runs (16 atoms, 96 k-points): from 11 s (bands at 40 k-points) to 3.0 min (bands at 1,340 k-points) on 16 vCPUs (AMD EPYC), summing to 7.3 min.", "BoltzTraP2, band interpolation and Boltzmann transport, 5 runs (16 atoms): from 2 s (7 bands, 40 irreducible k-points) to 8 s (8 bands, 1,340 irreducible k-points) on 4 vCPUs (Intel Xeon), summing to 18 s.", "Together these used 2.0 vCPU-hours."]}}